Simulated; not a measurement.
{"formula": "K2CeAu2Se4", "space_group": "C2/m", "property": "spin–orbit splittings at the band edges", "method": {"name": "r²SCAN with spin–orbit coupling", "program": "dft", "known_error": "In our tests on 11 semiconductors with no atom heavier than tellurium, r²SCAN's split-off energies were typically 5% under the measured ones (in Carrier and Wei, arXiv:cond-mat/0403409), while its gaps are usually too narrow, and its spin splittings have had only one test against measurement (Sakano et al., arXiv:1205.3005)."}, "notes": ["The bands, and so the gap, were made self-consistent with spin–orbit coupling, with no atom moved.", "The crystal has an inversion, which with time reversal keeps every level twofold, so no band's spins are split.", "Coordinates of k are in the reciprocal axes of the conventional cell.", "The remaining notes are on the crystal's structure and ground state.", "r²SCAN leaves the 4f electron of trivalent Ce at the Fermi level, which can make an insulator a metal. A partly filled 4f shell has several states in r²SCAN, and a calculation can end in one that is up to 0.1 eV per atom above the lowest.", "The ground state's two gaps alone don't show whether spin–orbit coupling has inverted the bands."], "caution": "Some of these results are doubtful; see the notes after them.", "structure": {"cell": {"a": 15.108, "b": 4.184, "c": 7.909, "beta": 110.16}, "sites": [["K", "4i", 0.1334, 0, 0.5776], ["Ce", "2a", 0, 0, 0], ["Au", "4i", 0.3232, 0, 0.007], ["Se", "4i", 0.1979, 0, 0.2103], ["Se", "4i", 0.4895, 0, 0.2483]], "relaxed_in": "r²SCAN+rVV10", "starting_structure": "a calculated one from the Alexandria database"}, "values": {"r²SCAN_gap_without_the_coupling_eV": 0.17, "r²SCAN_gap_with_the_coupling_eV": 0.07, "valence_top_at": "Γ", "conduction_bottom_at": "near k = (0, 0.5, 0)", "valence_spin_splitting_meV": 0, "valence_spin_splitting_coefficient_α_eV_Å": 0, "conduction_spin_splitting_meV": 0, "conduction_spin_splitting_coefficient_α_eV_Å": 0}, "ground_state": {"method": "r²SCAN+rVV10", "program": "dft", "energy_above_hull_meV_per_atom": 57, "magnetic_order": "none"}, "notes_on_the_results": {"notes": ["In so narrow a gap the coupling may have inverted the bands, which this calculation doesn't check.", "Without the coupling, the conduction edge at the zone-boundary point k = (0.5, 0.5, 0) has three levels within 116 meV. With it, the second pair of levels there lies 200 meV higher than the first, and the third 319 meV higher. The closest fit to one threefold level has a split-off energy of 245 meV. That doesn't count as a value, since they may be unrelated f levels of Ce.", "Without the coupling, the valence edge isn't a threefold level that lies clear of the other bands, so it gets no split-off energy.", "The remaining notes are on the crystal's structure and ground state.", "In r²SCAN+rVV10, a gap as narrow as this crystal's is often half the real one, or less.", "Its Ce comes out tetravalent, with no moment, which is doubtful in a compound without N, O, F or Cl: in our tests Ce was trivalent in all 30 such compounds that had a gap and a measured structure, though most of their formulas ask for that. So the real crystal, if it exists, may have moments on Ce, and then a narrower gap or none, whatever the method's usual error."]}, "run_times": {"this_property": ["r²SCAN single point, 2 runs (9 atoms): 6 s (48 k-points) and 14 s (200 k-points) on 4 vCPUs (AMD EPYC).", "r²SCAN single point with band energies (9 atoms, 108 k-points, bands at 179 k-points): 13 s on 16 vCPUs (Intel Xeon).", "r²SCAN single point with band energies (9 atoms, 108 k-points, bands at 20 k-points): 11 s on 4 vCPUs (AMD EPYC).", "r²SCAN+SOC single point with band energies (9 atoms, 80 k-points, with a search for the band edges over many further k-points): 9 s on 16 vCPUs (AMD EPYC).", "Together these used 7.9 vCPU-minutes."]}}